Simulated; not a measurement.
{"formula": "CrRuRhGe", "space_group": "F-43m", "property": "altermagnetism and spin splitting", "method": {"name": "r²SCAN", "program": "dft", "known_error": "Its classing of a given order agreed with a second analysis for all 137 antiferromagnets in our tests, so it is as sure as the calculated order and structure."}, "notes": ["The remaining notes are on the crystal's structure and ground state.", "r²SCAN puts the magnetic metals Cr, Fe and Co too low in energy beside many of their compounds, so one that has been made can seem unstable, most of all where that element is among its competing phases.", "r²SCAN can give a metal moments that are too large, or that the real one lacks, and can choose the wrong order."], "caution": "The crystal's structure or ground state is in some doubt; see the notes after the results.", "values": {"is_altermagnet": false, "largest_spin_moment_within_a_sphere_μB": 2.95}, "structure": {"cell": {"a": 6.006}, "sites": [["Cr", "4a", 0, 0, 0], ["Ru", "4c", 0.25, 0.25, 0.25], ["Rh", "4d", 0.75, 0.75, 0.75], ["Ge", "4b", 0.5, 0.5, 0.5]], "relaxed_in": "r²SCAN", "starting_structure": "a calculated one from the Alexandria database"}, "ground_state": {"method": "r²SCAN", "program": "dft", "energy_above_hull_meV_per_atom": 72, "magnetic_order": "antiferromagnetic"}, "notes_on_the_results": {"notes": ["In the calculated order, spins are opposed in 1/4 of the Cr–Cr pairs at 4.25 Å and in half at 6.01 Å. The real crystal's pattern can be another.", "It isn't an altermagnet, since a translation takes one spin's atoms to the other's, which makes the two spins' bands the same at every k-point. None of the orders that were searched is one.", "The remaining notes are on the crystal's structure and ground state.", "In its magnetic order, a distortion shifts atoms by up to 0.06 Å, which is averaged out in the structure that is given."]}}